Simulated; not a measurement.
{"formula": "YRuIrGe2", "space_group": "I-4m2", "property": "Mössbauer parameters", "of": {"nucleus": "193Ir"}, "method": {"name": "r²SCAN", "program": "dft", "known_error": "These runs use's own PAW data, which differ from the ground state's."}, "notes": ["Spin–orbit coupling is left out, which can move the gradients at and beside Ir. In our tests it moved some heavy elements' by next to nothing, and Bi's in Bi₂Se₃ by over half."], "values": {"sites": {"Ir": {"isomer_shift_mm_per_s": -0.48, "quadrupole_splitting_mm_per_s": 1.24, "Vzz_1e21_V_per_m2": 8.04, "asymmetry": 0, "Vzz_axis": "along c"}}}, "structure": {"cell": {"a": 4.193, "c": 9.994}, "sites": [["Y", "2a", 0, 0, 0], ["Ru", "2c", 0, 0.5, 0.25], ["Ir", "2d", 0, 0.5, 0.75], ["Ge", "4e", 0, 0, 0.3739]], "relaxed_in": "r²SCAN", "starting_structure": "a calculated one from the Alexandria database"}, "ground_state": {"method": "r²SCAN", "program": "dft", "energy_above_hull_meV_per_atom": 0, "magnetic_order": "none"}, "notes_on_the_results": {"notes": ["The parameters are for atoms at rest. Velocities are for the γ ray of 73 keV. The splitting has the sign of eQVzz, for the ground level's tabulated quadrupole moment Q of +751 mb (Stone, IAEA, INDC(NDS)-0833, 2021).", "By Löwdin's projections in the DFT code, Ir's d orbitals hold 8.11 electrons, and dxy + dx²−y² − (dxz + dyz)/2 − dz² is −0.13, with z along the axis of Vzz. These counts move charge from anions to cations, so they compare only between sites with like neighbours, and to about 0.03 electron. A positive imbalance makes Vzz more positive, but uneven p orbitals, which aren't counted, often outweigh it.", "The isomer shift is against Ir metal, from the density at the nucleus by a straight line that is fitted to the measured shifts of 7 sites. So few sites make the known error itself unsure, and five of them are complex ions, which we calculated in salts of our own choice."]}, "run_times": {"this_property": ["r²SCAN single point with electric field gradients (5 atoms, 4,500 k-points): 1.9 min on 4 vCPUs (Intel Xeon).", "r²SCAN single point with electric field gradients on a coarser k-mesh as a check (5 atoms, 2,025 k-points): 25 s on 4 vCPUs (Intel Xeon).", "r²SCAN single point (5 atoms, 972 k-points): 16 s on 4 vCPUs (AMD EPYC).", "Together these used 10 vCPU-minutes."]}}